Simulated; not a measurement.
{"formula": "LaMg6In6", "space_group": "Immm", "property": "Bader charges", "method": {"name": "r²SCAN, with Bader's analysis of the density", "program": "our DFT code", "known_error": "In our tests on over 100 crystals, our DFT code's and VASP's mean charges of an element differed by 0.01 e in the median, and by about 0.3 e at most, in perchlorates, where our DFT code's match a calculation with all the electrons."}, "notes": ["Sites are numbered by element in the order of the structure's list, and are given only where an element's atoms differ by 0.05 e or more.", "A Bader charge is not an oxidation state: in a salt it's usually smaller, and in an alloy it also counts how the atoms share the space.", "Our own script averages the atoms' charges, and gives any maximum of the density on a bond between two like atoms of a non-metal or metalloid to those atoms.", "Electrons between the atoms, as in an electride, count as an atom's unless the density has a maximum there."], "structure": {"cell": {"a": 6.159, "b": 9.792, "c": 10.396}, "sites": [["La", "2a", 0, 0, 0], ["Mg", "4h", 0, 0.2597, 0.5], ["Mg", "8k", 0.25, 0.25, 0.25], ["In", "4g", 0, 0.3497, 0], ["In", "4i", 0, 0, 0.3446], ["In", "4j", 0.5, 0, 0.1732]], "relaxed_in": "r²SCAN", "starting_structure": "a calculated one from the Alexandria database"}, "values": {"mean_charges_e": {"La": 1.35, "Mg": 1.41, "In": -1.63}, "charges_of_unlike_sites_e": {"In1": -1.28, "In2": -1.54, "In3": -2.07}, "mean_basin_volumes_Å3": {"La": 26.6, "Mg": 7.9, "In": 39.9}}, "ground_state": {"method": "r²SCAN", "program": "our DFT code", "energy_above_hull_meV_per_atom": 16, "magnetic_order": "none"}, "run_times": {"this_property": ["Our DFT code, r²SCAN single point with Bader charges (13 atoms, 288 k-points): 25 s on 16 vCPUs (AMD EPYC)."]}}